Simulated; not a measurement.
{"formula": "NpPuN3", "space_group": "C2/m", "property": "band gap", "method": {"name": "HSE06, without phonons or spin–orbit coupling", "program": "dft", "known_error": "We have no test on such magnets, and in our tests on four magnetic dioxides of actinides HSE06 missed the measured gap by 0.3 eV on average."}, "notes": ["The least direct gap is taken within one spin.", "HSE06's band edges were sought on its k-mesh, at points where the ground state's bands lie at or near their edges, and where its own levels pointed to a narrower gap. So a place that symmetry doesn't fix is usually taken from those bands, and is only rough.", "HSE06 with spin–orbit coupling isn't set up here for magnets.", "Spin–orbit coupling, which is left out, splits a partly filled f shell, and may change this gap markedly.", "Coordinates of k are in the reciprocal axes of the conventional cell.", "The remaining notes are on the crystal's structure and ground state.", "A partly filled 5f shell has several states in r²SCAN, and a calculation can end in one that is up to 0.1 eV per atom above the lowest, with another gap and another ranking of the magnetic orders. In our tests, r²SCAN's volumes for metals with moments on uranium, plutonium or americium ran from 6% too small to 15% too large.", "The ground state's moments on neptunium and plutonium are the spins alone, without the orbital moments that spin–orbit coupling brings. The real moments on neptunium and plutonium, and their order, may be quite different, and in many such metals they vanish.", "DFT can miss strong correlation in the 5f bands of neptunium and plutonium, so the real states at the Fermi level may be quite different.", "r²SCAN can give a metal moments that are too large, or that the real one lacks, and can choose the wrong order."], "values": {"band_gap_eV": 0.14, "gap_type": "indirect", "valence_top_at": "near k = (0.75, 0.17, 0.25)", "conduction_bottom_at": "Γ", "least_direct_gap_eV": 0.21, "least_direct_gap_at": "Γ", "band_gap_with_spin_orbit_eV": null}, "structure": {"cell": {"a": 12.167, "b": 3.877, "c": 6.531, "beta": 96.91}, "sites": [["Np", "4i", 0.1301, 0, 0.4065], ["Pu", "4i", 0.3641, 0, 0.1306], ["N", "4i", 0.058, 0, 0.6945], ["N", "4i", 0.1782, 0, 0.1007], ["N", "4i", 0.3206, 0, 0.464]], "relaxed_in": "r²SCAN", "starting_structure": "a calculated one from the Alexandria database"}, "ground_state": {"method": "r²SCAN", "program": "dft", "energy_above_hull_meV_per_atom": 88, "band_gap_eV": 0.0, "band_gap_with_spin_orbit_eV": 0.0, "magnetic_order": "ferromagnetic"}, "notes_on_the_results": {"notes": ["Both edges belong to the majority spin."]}, "run_times": {"this_property": ["HSE06 single point with band energies, unfinished (10 atoms, 96 k-points, bands at 13 k-points, spin-polarised): 5.0 h on 16 vCPUs (Intel Xeon).", "PBEsol+U single point, 2 runs (10 atoms, 16 k-points, spin-polarised): 15 to 24 s each on 4 vCPUs (Intel Xeon).", "PBEsol+U search for the lowest filling of the orbitals (10 atoms, 16 k-points, spin-polarised, light settings): 3.4 min on 4 vCPUs (Intel Xeon).", "HSE06 single point with band energies, 2 runs (10 atoms, 96 k-points, spin-polarised): 57 min (bands at 13 k-points) and 60 min (bands at 8 k-points) on 16 vCPUs (Intel Xeon).", "Together these used 112 vCPU-hours."]}}